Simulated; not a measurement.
{"material": "amorphous Ge₃₅Se₆₅", "family": "infrared chalcogenide glasses", "design": {"base": "Ge", "second": "Se", "second_percent": 65, "third": null, "third_percent": 0, "fourth": null, "fourth_percent": 0}, "nominal_atomic_percent": {"Ge": 35.0, "Se": 65.0}, "method": "A learned potential (a NEP) cooled 6 melts of about 100 atoms (starting temperature 1200 K) at 0.7 K/ps, under 0.3 GPa, and another, PET-MAD, annealed them. r²SCAN+rVV10 then relaxed each glass's atoms and volume at 0 K. The melts were cooled under a load, which was chosen to bring six trial glasses near their measured densities. So fast a quench leaves more disorder than a real glass has, and the composition may really crystallise or unmix. VASP then calculated the cells in r²SCAN+rVV10 at one k-point, without spin. A cell counts as relaxed if no force is over 0.15 eV/Å. A learned potential proposes how the ions follow a strain or a field, and directions in which it slides are pinned. That can leave one cell's modulus a fifth too high. The moduli are Voigt's averages, an upper bound. Neighbours are counted within 0.4 Å of the sum of their covalent radii but not across four-membered rings, and their means are over the atoms. The mean bond length averages each kind of bond's median. The formation energy is from the elements' crystals and molecules, whose runs had their own cutoff and k-meshes, with no correction. The electrons' responses are plain r²SCAN's. The spectrum is of independent electrons on a finer mesh, with the empty bands raised by HSE06's shift. Tauc's line is fitted where α is 100,000 to 400,000 per cm. The index is at 1550 nm, from that spectrum alone. The index leaves out the defects' absorption, below the Tauc gap or under 0.25 eV in r²SCAN. A nearly gapless cell's index can be a fifth from the others'.", "check_against_measurements": {"summary": "Against measurements on chalcogenide films and glasses, this method's mean error, and its root-mean-square error in a change, were: density 3% low and 4% (32 cases, and 1 with no value); Young's modulus 14% low and 20% (32 cases); index 7% high and 11% (18 cases); dielectric constant κ 4% high and 24% (8 cases, and 2 with no value); Tauc gap 22% low and 29% (27 cases). Over amorphous materials of all sorts, they were 1% high and 2% for 50 bond lengths, and 1% high and 13% for 53 coordination numbers. Between like materials the Tauc gap did no better than predicting no change. There were too few cases to judge dielectric constant κ. No formation energy or thermal conductivity was compared.", "properties": {"density": {"bar": "met", "least_change_taken_as_resolved": "10%"}, "Young's modulus": {"bar": "missed, with an error in a change of 20%, against a bar of 13% and 44% for predicting no change", "least_change_taken_as_resolved": "22%"}, "refractive index": {"bar": "missed, with an error in a change of 11%, against a bar of 3.5% and 22% for predicting no change", "least_change_taken_as_resolved": "13%"}, "mean bond length": {"bar": "missed, with an error in a change of 2.7% among films, against a bar of 2% and 22% for predicting no change", "least_change_taken_as_resolved": "4%"}, "mean coordination number": {"bar": "missed, with an error in a change of 13% (15% among films), against a bar of 10% and 69% for predicting no change", "least_change_taken_as_resolved": "17%"}}, "failed": {"Tauc gap, between like materials": "an error in a change of 29%, against a bar of 9% and 24% for predicting no change"}}, "remarks": ["Tauc's line is fitted to the cells' mean r²SCAN spectrum of independent electrons, raised by that much, where α is 100,000 to 400,000 cm⁻¹."], "density_g_per_cm3": {"mean": 4.23, "standard_error": 0.032, "cells": 6}, "youngs_modulus_gpa": {"mean": 16.107, "standard_error": 1.178, "cells": 6}, "refractive_index": {"mean": 2.54, "standard_error": 0.018, "cells": 4}, "static_dielectric_constant": {"mean": 8.97, "standard_error": 0.255, "cells": 4}, "tauc_gap_ev": {"mean": 1.35, "standard_error": 0.067, "cells": 4}, "mean_coordination": {"mean": 2.69, "standard_error": 0.004, "cells": 6}, "mean_bond_length_angstrom": {"mean": 2.385, "standard_error": 0.001, "cells": 6}, "formation_energy_ev_per_atom": {"mean": -0.199, "standard_error": 0.002, "cells": 6}, "reuss_lower_bound_on_youngs_modulus_gpa": 13.608, "neighbours": {"Ge": {"Ge": {"number": 0.105, "median_distance_angstrom": 2.539}, "Se": {"number": 3.752, "median_distance_angstrom": 2.383}}, "Se": {"Ge": {"number": 2.021, "median_distance_angstrom": 2.383}, "Se": {"number": 0.041, "median_distance_angstrom": 2.36}}}, "spectrum": {"note": "Near and below the gap it includes the defect states that so fast a quench leaves.", "photon_energy_ev": [0.3, 0.8, 1.3, 1.8, 2.3, 2.8, 3.3, 3.8, 4.3], "epsilon_2": [0.0, 0.0, 0.031, 0.521, 1.768, 3.678, 4.896, 5.074, 5.593]}, "notes_on_the_results": {"remarks": ["HSE06's highest filled and lowest empty levels at Γ, which may be a defect's, lie 1.52, 1.87, 1.29, 1.31 eV apart in the cells. It puts the six levels on each side of the gap 0.54 eV further apart, on average, than r²SCAN does.", "The cells' own indices are 2.493, 2.561, 2.530, 2.577, and those cells' mean density is 4.244 g/cm³."]}, "run_times": ["melt and quench on a learned NEP in LAMMPS, and an anneal on PET-MAD-S 1.6, 6 runs (100 atoms): 713 to 1,383 s each on 4 vCPUs (AMD EPYC, Intel Xeon).", "r²SCAN+rVV10 relaxation in VASP, 6 runs (100 atoms): 389 to 2,825 s each on 16 vCPUs (AMD EPYC, Intel Xeon).", "r²SCAN response to a field in VASP, 4 runs (100 atoms): 1,396 to 2,297 s each on 16 vCPUs (AMD EPYC).", "r²SCAN+rVV10 force constants in VASP, 4 runs (100 atoms): 418 to 488 s each on 16 vCPUs (AMD EPYC, Intel Xeon).", "r²SCAN+rVV10 elastic constants in VASP, 6 runs (100 atoms): 781 to 1,011 s each on 16 vCPUs (AMD EPYC, Intel Xeon).", "HSE06 levels in VASP, 4 runs (100 atoms): 139 to 210 s each on 16 vCPUs (AMD EPYC, Intel Xeon).", "r²SCAN optical spectrum in VASP, 4 runs (100 atoms): 366 to 671 s each on 16 vCPUs (AMD EPYC, Intel Xeon)."]}